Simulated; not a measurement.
{"formula": "BaAg2OsCl8", "space_group": "P-1", "property": "band gap", "method": {"name": "HSE06, without phonons or spin–orbit coupling", "program": "dft", "known_error": "In our one test on a magnet of a 4d or 5d metal HSE06's gap was about 2 eV wider than the measured one, and in 44 magnetic insulators of 3d metals it missed by 0.7 eV on average."}, "notes": ["Whether the gap is direct is judged in the zone of the magnetic cell, which is twice as large as the crystal's primitive cell and folds its bands.", "HSE06 with spin–orbit coupling isn't set up here for magnets.", "Spin–orbit coupling, which is left out, may change this gap.", "The remaining notes are on the crystal's structure and ground state.", "The ground state's two gaps alone don't show whether spin–orbit coupling has inverted the bands.", "The magnetic orders were compared without spin–orbit coupling, which is strong on Os, and can change which is lowest.", "r²SCAN+rVV10 can choose the wrong magnetic order, or give one to a crystal that really has none."], "caution": "The crystal's structure or ground state is in some doubt; see the notes after the results.", "values": {"band_gap_eV": 1.52, "gap_type": "indirect", "least_direct_gap_eV": 1.57, "band_gap_with_spin_orbit_eV": null}, "structure": {"cell": {"a": 5.726, "b": 6.494, "c": 8.586, "alpha": 90.37, "beta": 91.31, "gamma": 112.88}, "sites": [["Ag", "2i", 0.0208, 0.5176, 0.2364], ["Ba", "1a", 0, 0, 0], ["Os", "1b", 0, 0, 0.5], ["Cl", "2i", 0.2219, 0.7695, 0.4925], ["Cl", "2i", 0.2607, 0.2341, 0.3136], ["Cl", "2i", 0.2698, 0.2248, 0.6988], ["Cl", "2i", 0.3083, 0.6987, 0.9871]], "relaxed_in": "r²SCAN+rVV10", "starting_structure": "a calculated one from the Alexandria database"}, "ground_state": {"method": "r²SCAN+rVV10", "program": "dft", "energy_above_hull_meV_per_atom": 56, "band_gap_eV": 0.42, "band_gap_with_spin_orbit_eV": 0.28, "magnetic_order": "antiferromagnetic"}, "notes_on_the_results": {"notes": ["The remaining notes are on the crystal's structure and ground state.", "The crystal's strongest bonds, judged by their lengths, formed layers before its relaxation, and now form a three-dimensional network."]}, "run_times": {"this_property": ["HSE06 single point with band energies (24 atoms, 12 k-points, bands at 6 k-points, spin-polarised): 44 s on 32 vCPUs (AMD EPYC)."]}}